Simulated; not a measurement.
{"formula": "LaIr2Si", "space_group": "Cmcm", "property": "surface energy and work function", "of": {"face": "(0 1 0)", "termination": "Ir, with La at 0.96 Å beneath it as cut"}, "method": {"name": "r²SCAN on a slab", "program": "dft", "known_error": "In our r²SCAN tests, work functions were 0.2 eV too low on average and up to 0.7 (37 faces of 16 crystals), and five elements' mean surface energies within 21% of measurement; compounds' are untested."}, "notes": ["The surface stress is rough: in our test on one face of a metal, it went from 0.8 to 1.9 N/m with the mesh and the thickness.", "The cut breaks 23.4 La–Ir (3.29 Å) and 11.7 Ir–Ir (2.60 Å) bonds per nm², for the two new faces together.", "The slab is bare and stoichiometric. A learned potential (PET-OMat) chose its cut and starting positions, from which r²SCAN relaxed it. A reconstruction may have been missed, and no other thickness was tried.", "The values leave out spin–orbit coupling."], "structure": {"cell": {"a": 4.16, "b": 17.747, "c": 4.115}, "sites": [["La", "4c", 0, 0.0991, 0.25], ["Ir", "4c", 0, 0.4553, 0.25], ["Ir", "4c", 0, 0.7508, 0.25], ["Si", "4c", 0, 0.3207, 0.25]], "relaxed_in": "r²SCAN", "starting_structure": "a calculated one from the Open Quantum Materials Database", "slab": {"atoms": 16, "thickness_A": 17.7, "surface_cell": {"a": 4.12, "b": 4.16, "gamma": 90.0}}}, "values": {"surface_energy_J_per_m2": 1.4, "work_function_eV": 3.75, "tensile_surface_stress_averaged_over_directions_N_per_m": 2.2, "outer_atoms_move_out_from_slab_middle_A": {"Ir": -0.18}}, "ground_state": {"method": "r²SCAN", "program": "dft", "energy_above_hull_meV_per_atom": 0, "magnetic_order": "none"}, "run_times": {"this_property": ["The learned potential PET-OMat, first guess at the structure, which DFT may not use (8 atoms): 11 s on 4 vCPUs (AMD EPYC).", "The learned potential PET-OMat, screening and relaxations of candidate slabs, 3 runs (at most 112 atoms): from 29 s (1 face) to 3.0 min (14 faces) on 16 vCPUs (AMD EPYC), summing to 4.0 min.", "r²SCAN relaxation in a fixed cell, 3 runs (cell with vacuum): from 12 s (16 atoms, 81 k-points, 5 steps) to 39 s (40 atoms, 27 k-points, 7 steps) on 16 vCPUs (AMD EPYC), summing to 79 s.", "r²SCAN single point, 6 runs: from 12 s (8 atoms, 1,792 k-points) to 39 s (40 atoms, 56 k-points, cell with vacuum) on 16 vCPUs, summing to 2.4 min.", "Together these used 2.1 vCPU-hours.", "These runs were for 3 cuts of its faces together."]}}